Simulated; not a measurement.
{"film": "amorphous Al₂SiO₅", "guest": "Ga", "charge": "+1", "method": "Plane-wave PAW DFT in our DFT code, at Γ, in fixed periodic cells with one added atom of the guest. Many starts were proposed by a learned potential, and r²SCAN found every structure here, with a cutoff of 330 eV, coarse grids and a held total spin. Energies are single points at those structures, with a free spin and the program's search for lower electronic states, in r²SCAN, r²SCAN+rVV10 and PBEsol at 570 eV, and in HSE06 and DD-PBE0 at 510 eV. (The cutoffs are smooth, and the program's warnings quote their upper ends, 10% higher.) Another method may prefer another site, spin or path than r²SCAN's. DD-PBE0 is PBE0 with 1/ε∞ of exact exchange, here 0.39. A full shell with a wide gap was tested for a magnetic state only in r²SCAN. There is no spin–orbit coupling, and no thermal or zero-point term. A cell's highest filled and lowest empty Kohn–Sham levels are given where they lie at the guest, shifted for its images, which can put them outside the gap.", "cells": "The film is modelled by 6 periodic cells, with no surface, which were chosen from 8 for a low energy, a wide gap and few dangling bonds. First the learned potential PET-MAD-S 1.6 quenched them from the melt at a median rate of about 70 K/ps, with springs to keep hot anions from pairing. r²SCAN, in an earlier build of our DFT code, then aged each by keeping whichever of over 100 local disturbances lowered it, and r²SCAN+rVV10 relaxed it to zero stress. This record uses 2 of them.", "check_against_measurements": "This film and charge haven't been checked. In the method's main check, which it missed, singly charged ions' barriers in SiO₂ and As₂Se₃ were about a quarter too low. Six looser comparisons were from 56% too low to 31% too high, and four disputed or doubtful measurements were missed by factors of 2 to 9.", "known_errors": "Cells' barriers scatter by a median 21% of their mean. A missed chain leaves a barrier too high, and a missed site too low. Searched twice as hard from another seed, 11 barriers under 2.8 eV moved by a mean of 7% (37% at worst). Higher ones are usually too high: 11 moved by a mean of 12% (39% at worst), mostly downwards. The RPA, at r²SCAN's structures, differed from 113 full shells' barriers by a mean of 4%, and VASP's r²SCAN from 14 barriers by 1%. In cells four times as large, 9 barriers at charge +1 moved by a mean of 1.4%, and 3 other saddles weren't found again. Real films have rarer and deeper traps, and other defects, than a few small cells do.", "film_alone": {"atoms_in_a_cell": {"Al": 28, "O": 70, "Si": 14}, "density_g_per_cm3": 2.85, "r²SCAN_permittivity_at_Γ_as_a_median_of_three_cells": {"static": 6.53, "optical": 2.55}, "gap_at_Γ_eV": {"r²SCAN": 4.64, "r²SCAN+rVV10": 4.55, "PBEsol": 3.92, "HSE06": 5.75, "DD-PBE0": 7.94}}, "definitions": "A cell's barrier is the highest top on the lowest chain of hops found that takes the guest from its lowest site to a site at least 10 Å away, and counts from the lowest site. The search, in r²SCAN, pulled the guest from the low sites in many directions, ran elastic bands between some of them, converged the saddles that mattered, and relaxed to both sides of each. The other methods were run only at the first site and r²SCAN's one or two highest tops, so they can miss their own highest. It's that atom's own barrier, with no field and no other defect. The charge is the whole cell's, and the barrier has no correction for its images. The film's strain energy is that of its atoms as they stand, with the guest taken away, over the untouched film. Its lasting change compares the last site with the first, each emptied and relaxed. Two of the film's atoms count as bonded up to 0.33 Å over their covalent radii's sum, unless both are Si, Ge, B or P and they share two or more N, O or C neighbours. A bond is listed as broken or made only if their distance also changes by over 0.5 Å, and a metal's contacts with metals, Si or Ge aren't listed.", "this_charge's_mean_energy_over_the_stablest_at_mid-gap_eV": {"r²SCAN": 0.0, "HSE06": 0.0}, "mean_barrier_eV": {"r²SCAN+rVV10": 2.63, "PBEsol": 2.46, "HSE06": 2.69, "DD-PBE0": 2.79}, "methods_spread_percent_of_r²SCAN's": 13, "methods_agree_on_the_cells'_order": true, "rates": {"about": "log₁₀ of the rate a second of such a move, from each method's mean barrier, with an assumed prefactor of 10¹³ a second, no field, and the film and the charge unchanged. An error of 0.2 eV is 1.5 powers of ten at 400 °C.", "100 °C": {"r²SCAN": -22.7, "r²SCAN+rVV10": -22.5, "PBEsol": -20.2, "HSE06": -23.3, "DD-PBE0": -24.7, "r²SCAN's_slowest_and_fastest_cells": [-27.8, -17.6]}, "400 °C": {"r²SCAN": -6.8, "r²SCAN+rVV10": -6.7, "PBEsol": -5.4, "HSE06": -7.1, "DD-PBE0": -7.9, "r²SCAN's_slowest_and_fastest_cells": [-9.6, -3.9]}}, "by_cell": {"cell 1": {"search": "4 paths that a learned potential proposed, 200 pulls and 10 bands met 68 sites and 19 converged saddles, in 8,523 force calls, of which the last 4,732 gained little or nothing.", "barrier_eV": {"r²SCAN+rVV10": 3.0, "PBEsol": 2.96, "HSE06": 3.15, "DD-PBE0": 3.28}, "r²SCAN": {"lowest_site": {"film's_bonds_changed": {"broken": {"Al–O": 2}, "made": {"Al–O": 2, "Si–O": 1}}, "neighbours_Å": "O 2.10, O 2.21", "guest's_Bader_charge_e": 0.8, "cell's_moment_μB": 0, "highest_filled_level": {"over_the_film's_valence_edge_eV": 1.07, "share_on_the_guest": 0.51}, "film's_strain_energy_eV": 0.77, "atoms_within_3.6_Å_of_the_guest_xyz": "O -0.17 1.77 1.13; O 1.97 -0.35 0.96; O 0.38 2.03 -1.44; O 0.95 -2.43 -0.75; O 0.44 -1.99 2.04; Al 0.73 2.92 0.06; O -2.12 -0.95 2.01; O -3.13 -0.02 -0.35; Si -0.33 1.48 -2.79; O -1.67 0.51 -2.66; Al 2.06 -2.29 0.78; Si -1.15 -2.29 1.90; Al -0.80 -3.00 -1.00; Si -0.18 1.76 2.79; O -1.76 -1.94 -2.11; O 0.59 0.16 -3.33; O -1.50 -3.04 0.55; Al 1.72 -0.69 2.91; O 0.54 0.50 3.38; O 2.48 2.45 0.40; Al 3.15 0.97 1.22"}, "highest_top": {"distance_from_the_lowest_site_Å": 3.8, "film's_bonds_changed_since_then": {"broken": {"Al–O": 4, "Si–O": 1}, "made": {"Al–O": 3}}, "neighbours_Å": "O 2.00, O 2.06, O 2.10, Al 2.53", "guest's_Bader_charge_e": 0.69, "cell's_moment_μB": 0, "highest_filled_level": {"over_the_film's_valence_edge_eV": 0.2, "share_on_the_guest": 0.37}, "lowest_empty_level": {"over_the_film's_valence_edge_eV": 3.27, "share_on_the_guest": 0.4}, "film's_strain_energy_eV": 3.77, "atoms_within_3.6_Å_of_the_guest_xyz": "O -1.82 0.60 -0.56; O 0.55 1.43 -1.37; O -1.25 -0.51 1.60; Si -2.36 -0.64 0.38; Al 0.63 -2.20 -1.07; O -1.82 -1.93 -0.49; Al 2.05 0.57 -1.69; O 1.86 -1.20 -1.78; O -0.58 2.82 0.30; Al -1.48 2.20 -1.38; Al 1.16 2.78 -0.14; O 2.73 1.53 -0.35; Al -0.48 -0.71 3.16; O 1.38 -3.13 0.23; O 0.98 0.40 3.34"}, "hops": [{"top_eV": 1.78, "neighbours_at_the_top_Å": "O 1.98", "next_site_eV": 0.87, "neighbours_there_Å": "O 1.94", "guest_moves_Å": 3.9, "film's_largest_move_Å": 1.7, "lesser_sites_passed": 2}, {"neighbours_at_the_top_Å": "O 2.00, O 2.06, O 2.10, Al 2.53", "next_site_eV": 2.52, "neighbours_there_Å": "O 1.94, O 1.98, O 2.13, Al 2.37", "guest_moves_Å": 3.9, "film's_largest_move_Å": 1.1, "lesser_sites_passed": 1}, {"top_eV": 2.68, "neighbours_at_the_top_Å": "O 1.92, O 2.11, O 2.22, O 2.36, Al 2.37", "next_site_eV": 0.94, "neighbours_there_Å": "O 2.05, O 2.20, O 2.36", "guest_moves_Å": 3.6, "film's_largest_move_Å": 1.2}, {"top_eV": 1.96, "top_is": "a site with next to no barrier beside it", "neighbours_at_the_top_Å": "O 2.19, O 2.39, O 2.45", "next_site_eV": 0.89, "neighbours_there_Å": "O 2.06, O 2.22, O 2.32", "guest_moves_Å": 0.1, "film's_largest_move_Å": 1.2, "lesser_sites_passed": 1}, {"top_eV": 1.19, "neighbours_at_the_top_Å": "O 1.96, O 2.37", "next_site_eV": 0.9, "neighbours_there_Å": "O 1.96, O 2.11", "guest_moves_Å": 1.0, "film's_largest_move_Å": 0.8}, {"top_eV": 2.47, "neighbours_at_the_top_Å": "O 1.79, O 1.80, Al 2.30", "next_site_eV": 2.37, "neighbours_there_Å": "O 1.86, O 1.87, O 2.39, Al 2.39", "guest_moves_Å": 3.1, "film's_largest_move_Å": 0.8}], "film's_bonds_changed_at_the_end": {"broken": {"Al–O": 3}, "made": {"Al–O": 1}}, "lasting_change_in_the_film_eV": 0.0}}, "cell 2": {"search": "188 pulls and 8 bands met 42 sites and 9 converged saddles, in 4,573 force calls, of which the last 3,812 gained little or nothing.", "barrier_eV": {"r²SCAN": 2.26, "r²SCAN+rVV10": 2.26, "PBEsol": 1.95, "HSE06": 2.23, "DD-PBE0": 2.3}, "r²SCAN": {"lowest_site": {"film's_bonds_changed": {"broken": {"Al–O": 2, "Si–O": 1}, "made": {"Al–O": 1, "Si–O": 1}}, "neighbours_Å": "O 2.20, O 2.21", "guest's_Bader_charge_e": 0.81, "cell's_moment_μB": 0, "highest_filled_level": {"over_the_film's_valence_edge_eV": 0.35, "share_on_the_guest": 0.53}, "film's_strain_energy_eV": 0.6, "atoms_within_3.6_Å_of_the_guest_xyz": "O 0.10 -1.40 -1.70; O -2.01 -0.64 -0.67; O 0.34 -1.35 2.59; O 2.74 1.11 -0.36; O 2.10 0.34 2.10; Al -1.59 -1.15 -2.31; O 1.29 -2.73 0.27; O 0.68 2.14 -2.11; Si 1.18 -2.56 -1.33; Si -3.23 0.12 0.01; Si 2.58 1.56 1.18; O -1.26 0.55 -3.05; O 1.48 2.75 1.21; O -1.18 2.87 1.36; Al 0.26 -2.94 1.69; O -3.03 0.07 1.64; O -3.04 1.74 -0.07"}, "highest_top": {"distance_from_the_lowest_site_Å": 7.9, "film's_bonds_changed_since_then": "none", "neighbours_Å": "O 2.13, O 2.20, O 2.44", "guest's_Bader_charge_e": 0.83, "cell's_moment_μB": 0, "highest_filled_level": {"over_the_film's_valence_edge_eV": 0.79, "share_on_the_guest": 0.49}, "film's_strain_energy_eV": 1.23, "atoms_within_3.6_Å_of_the_guest_xyz": "O -1.28 -1.26 1.14; O -1.50 0.25 -1.59; O 1.31 1.17 1.69; O 1.31 -1.54 1.45; Si -0.32 0.90 -2.48; O 0.46 2.10 -1.79; O 0.89 -0.21 -2.66; Si -0.15 -2.32 1.72; Si 1.97 -0.21 2.16; O 3.18 0.23 -0.46; Al -2.87 -0.58 1.56; Al 2.63 -0.15 -2.06; O -3.41 0.61 0.35; Al -3.16 0.65 -1.43"}, "hops": [{"top_eV": 1.18, "neighbours_at_the_top_Å": "O 2.06, O 2.45, Si 2.66", "next_site_eV": 0.4, "neighbours_there_Å": "O 2.06, O 2.22, Al 2.75", "guest_moves_Å": 3.9, "film's_largest_move_Å": 0.7, "lesser_sites_passed": 1}, {"top_eV": 1.04, "neighbours_at_the_top_Å": "O 2.20, O 2.39, Al 2.73", "next_site_eV": 0.75, "neighbours_there_Å": "O 2.02, O 2.08, Al 2.52", "guest_moves_Å": 2.9, "film's_largest_move_Å": 0.4}, {"top_eV": 1.46, "neighbours_at_the_top_Å": "O 2.20, O 2.33", "next_site_eV": 0.45, "neighbours_there_Å": "O 2.31, O 2.46, O 2.47", "guest_moves_Å": 4.0, "film's_largest_move_Å": 0.6, "lesser_sites_passed": 1}, {"top_eV": 2.26, "neighbours_at_the_top_Å": "O 2.13, O 2.20, O 2.44", "next_site_eV": 0.59, "neighbours_there_Å": "O 2.14, O 2.30", "guest_moves_Å": 4.3, "film's_largest_move_Å": 0.4}, {"top_eV": 0.91, "neighbours_at_the_top_Å": "O 2.31, O 2.45", "next_site_eV": 0.88, "neighbours_there_Å": "O 2.18, O 2.42", "guest_moves_Å": 1.5, "film's_largest_move_Å": 0.4}], "film's_bonds_changed_at_the_end": "none", "lasting_change_in_the_film_eV": 0.0}}}, "run_times": ["further relaxations at one charge, in r²SCAN at the searches' cutoff, in our DFT code, 2 runs (113 atoms): 56 to 65 s each on one H100.", "a stretch of the search for hops, in r²SCAN at the searches' cutoff, in our DFT code, 3 runs (113 atoms): 325 to 498 s each on one H100.", "searches for saddles and their ends with a learned potential, and not DFT, 2 runs (113 atoms): 200 to 523 s each on one shared H100.", "saddles from proposed paths, in r²SCAN at the searches' cutoff, in our DFT code (113 atoms): 84 s on one H100.", "bands that could complete a lower chain, in r²SCAN at the searches' cutoff, in our DFT code, 2 runs (113 atoms): 17 to 25 s each on one H100.", "single points in r²SCAN, with the search for lower states, in our DFT code, 6 runs (112 to 113 atoms): 73 to 336 s each on 8 vCPUs (AMD EPYC 9755).", "single points in r²SCAN, then r²SCAN+rVV10, then PBEsol, with the search for lower states, in our DFT code, 4 runs (113 atoms): 71 to 135 s each on 8 vCPUs (AMD EPYC 9755).", "single points in HSE06, then DD-PBE0, with the search for lower states, in our DFT code, 4 runs (113 atoms): 14 to 19 s each on one H100.", "relaxations of the film with the guest taken out, in r²SCAN at the searches' cutoff, in our DFT code, 2 runs (112 atoms): 142 to 337 s each on 4 vCPUs (AMD EPYC 9755)."]}